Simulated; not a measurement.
{"formula": "RbNaGeO3", "space_group": "Pna2_1", "property": "spin–orbit splittings at the band edges", "method": {"name": "r²SCAN with spin–orbit coupling", "program": "dft", "known_error": "In our tests on 11 semiconductors with no atom heavier than tellurium, r²SCAN's split-off energies were typically 5% under the measured ones (in Carrier and Wei, arXiv:cond-mat/0403409), while its gaps are usually too narrow, and its spin splittings have had only one test against measurement (Sakano et al., arXiv:1205.3005)."}, "notes": ["The bands, and so the gap, were made self-consistent with spin–orbit coupling, with no atom moved.", "Coordinates of k are in the reciprocal axes of the conventional cell.", "The remaining notes are on the crystal's structure and ground state.", "The gap in r²SCAN is typically 20 to 30% too narrow, by our tests."], "structure": {"cell": {"a": 7.113, "b": 10.776, "c": 4.804}, "sites": [["Rb", "4a", 0.1207, 0.2312, 0], ["Na", "4a", 0.1253, 0.9208, 0.0129], ["Ge", "4a", 0.1232, 0.5545, 0.974], ["O", "4a", 0.0811, 0.5263, 0.6051], ["O", "4a", 0.1159, 0.7116, 0.0261], ["O", "4a", 0.1684, 0.9763, 0.5391]], "relaxed_in": "r²SCAN", "starting_structure": "a guess, made by putting other elements into another crystal's structure, and relaxing or resizing it with learned potentials"}, "values": {"r²SCAN_gap_without_the_coupling_eV": 3.95, "r²SCAN_gap_with_the_coupling_eV": 3.95, "valence_top_at": "near k = (0, 0.33, 0)", "conduction_bottom_at": "Γ", "valence_spin_splitting_meV": 0, "conduction_spin_splitting_meV": 0, "conduction_spin_splitting_coefficient_α_eV_Å": "under 0.05"}, "ground_state": {"method": "r²SCAN", "program": "dft", "energy_above_hull_meV_per_atom": 0, "magnetic_order": "none"}, "notes_on_the_results": {"notes": ["Without the coupling, neither edge is a threefold level that lies clear of the other bands, so no split-off energy is given.", "Spins at the valence edge: the band's two branches lie within 1 meV of each other. The edge lies 0.097 Å⁻¹ from the zone-boundary point k = (0, 0.5, 0), where time reversal makes them meet, and 7.9 meV higher than the band there. That is more than the splitting, so the edge has been moved by something else, and no linear coefficient describes it.", "Spins at the conduction edge: the band's two branches lie within 1 meV of each other. Near Γ they have no splitting that is linear in k, or one with a coefficient under 0.05 eV Å."]}, "run_times": {"this_property": ["r²SCAN+SOC single point with band energies (24 atoms, 36 k-points, with a search for the band edges over many further k-points): 3.5 min on 16 vCPUs (Intel Xeon)."]}}